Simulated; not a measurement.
{"formula": "BaTiRhP2", "space_group": "I-4m2", "property": "optical response and colour of a metal", "method": {"name": "r²SCAN", "program": "dft", "known_error": "In our tests on 21 metals, its reflectance near 633 nm missed the measured one by 4 percentage points in the median, but by 19 to 28 in copper, TiN and AuAl₂, and in an earlier test by 38 in VN."}, "notes": ["The spectrum is that of independent particles, without local fields or spin–orbit coupling. The free electrons' damping isn't calculated, but taken as 0.1 eV. The transitions between bands are smeared by 0.1 eV, and their lifetimes, which would smooth peaks and dips, are left out.", "A reflectance is a flat surface's at normal incidence, and the colour is that of its mirror reflection in daylight. They and ε are means over polarisations. The film is free-standing and has that mean ε, and the sunlight is AM1.5G. The sphere is far smaller than the wavelength, and a value for a range is a mean over photon energy. The dip is the lowest clear local minimum from 390 to 750 nm, and its place is only rough.", "The lowest plasmon is taken as the first energy at which ε₁ rises through zero with an ε₂ under 2, or under 5 if that zero is sharp. The strongest peak of energy loss can lie far higher. Over 8 eV ε₁ often grazes zero, so the plasmon can be many eV wide, and another zero could have counted. Its energy hasn't been tested against measurement."], "structure": {"cell": {"a": 3.972, "c": 13.21}, "sites": [["Ba", "2a", 0, 0, 0], ["Ti", "2c", 0, 0.5, 0.25], ["Rh", "2d", 0, 0.5, 0.75], ["P", "4e", 0, 0, 0.3555]], "relaxed_in": "r²SCAN", "starting_structure": "a calculated one from the Alexandria database"}, "values": {"unscreened_plasma_energy_of_free_electrons_eV": 2.79, "least_unscreened_plasma_energy_over_polarisations_eV": 1.37, "polarisation_of_plasmon_and_onset": "across c", "lowest_plasmon_eV": 12.66, "interband_onset_eV": null, "reflectance_percent": {"450 nm": 38, "550 nm": 42, "633 nm": 32, "650 nm": 32}, "permittivity_at_633_nm": {"ε1": 7.4, "ε2": 6.9}, "dip_in_reflectance": {"wavelength_nm": 640, "reflectance_percent": 32}, "interband_ε2": {"0.5 eV": 15, "0.75 eV": 19, "1 eV": 17, "1.25 eV": 13, "1.5 eV": 11, "2 eV": 7.2, "3 eV": 12, "5 eV": 8.9}, "colour_CIELAB": {"L*": 70, "a*": -10, "b*": 2, "C*": 10}, "sunlight_absorbed_by_an_opaque_piece_percent": 58, "daylight_through_a_10_nm_film_percent": 34, "width_of_hyperbolic_range_eV": 0.0, "absorption_of_a_small_sphere_in_water_um2_per_um3": {"400 to 700 nm": 14, "700 to 1350 nm": 7.4}, "mean_interband_ε2_from_800_to_2500_nm": 16}, "ground_state": {"method": "r²SCAN", "program": "dft", "energy_above_hull_meV_per_atom": 20, "magnetic_order": "none"}, "notes_on_the_results": {"notes": ["The free electrons' plasma energy is 2.79 eV (3.3 across c and 1.4 along c). The plasmon is given for light polarised across c, where the crystal conducts best. That polarisation's ε₁ first rises through zero at 0.83 eV, but with an ε₂ of 24 that is too damped to count as a plasmon. The lowest zero that is sharp, or has little loss, is the plasmon at 12.66 eV.", "Up to 8 eV, the mean ε₂ of the transitions between bands has local peaks of 20 at 0.7 eV, 14 at 2.3 eV and 9.3 at 5.1 eV. For light polarised across c, the ε₂ of the transitions between bands is already over 1 at 0.3 eV, the lowest energy that is looked at, so no onset is given. A clear window, in which it stays under 1 just above the plasmon, is looked for only where the plasmon lies under 5 eV.", "Between 0.5 and 5 eV, a small sphere of it in water absorbs with its most prominent peak at 3.52 eV, where its cross-section for each volume is 41 μm² per μm³ and ε is −0.72 + 6.3i for the polarisation that absorbs most. The sphere's plasmon needs ε₁ near −3.5 and a small ε₂.", "From 6.49 eV to 8 eV, the highest that is looked at, ε₁ is negative for one polarisation and positive for another, and that is the widest of several such stretches. But to count as hyperbolic it has to be larger in size than ε₂ in both, and no such range is 0.05 eV wide. Within that stretch it comes nearest at 7.40 eV, where ε is 0.90 + 4.5i across c and −1.0 + 5.1i along c."]}, "run_times": {"this_property": ["r²SCAN single point with independent-particle optics (5 atoms, 576 k-points, 71 bands, k·p interpolation between the k-points): 41 s on 4 vCPUs (AMD EPYC)."]}}